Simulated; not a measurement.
{"formula": "In3GaP4", "space_group": "P-43m", "property": "phonon spectrum", "method": {"name": "harmonic phonons by finite displacements in r²SCAN", "program": "The DFT code for the forces and phonopy 4.13 for the interpolation, with our own scripts for the force constants and sums", "known_error": "In our tests of r²SCAN on insulators without moments, the highest optical frequency at Γ, without any longitudinal shift, was typically 1.3% from the measured one (91 crystals) and the entropy at 298 K 1.2% (62), with nine in ten within about 6 and 4%, but one soft polar mode was 30% too low."}, "notes": ["The force constants are from frozen waves at 6 distinct wavevectors, on a superlattice that is at least 20 Å across.", "The LO–TO splitting is from Born charges and ε∞ found by perturbation theory with r²SCAN.", "The optical frequencies at Γ are without the shift of the longitudinal modes.", "The sums over the modes are given whether or not the crystal survives to each temperature, and leave out anharmonicity and thermal expansion.", "An instability between the calculated wavevectors could be missed, as could a weak one to a uniform strain.", "The Debye temperature is that of a Debye spectrum with the same mean frequency, and can lie far from the usual one, which rests on the sound waves.", "The dispersion's lines are in the reciprocal axes of the conventional cell, and run from Γ up to the wave that doubles the primitive cell. A point with * is interpolated, which is least sure for the lowest branches, and can make a real mode imaginary. At ζ = 0 the longitudinal modes have their shift for that direction.", "The remaining notes are on the crystal's structure and ground state.", "The gap in r²SCAN is typically 20 to 30% too narrow, by our tests."], "values": {"has_imaginary_modes": false, "highest_frequency_cm-1": 354, "optical_frequencies_at_gamma_cm-1": [71, 71, 71, 83, 83, 83, 197, 197, 197, 308, 308, 308, 322, 322, 322, 325, 325, 325, 329, 335, 335], "highest_longitudinal_frequency_at_gamma_cm-1": 352, "frequencies_at_zone_boundary_cm-1": {"R": [57, 57, 57, 58, 58, 68, 68, 68, 166, 188, 188, 188, 310, 310, 313, 313, 313, 318, 318, 318, 338, 339, 339, 339], "X": [64, 64, 70, 70, 85, 93, 109, 109, 124, 142, 173, 173, 305, 305, 311, 311, 319, 319, 327, 327, 344, 344, 351, 354], "M": [66, 67, 73, 73, 92, 97, 97, 105, 140, 160, 160, 160, 305, 313, 313, 313, 316, 316, 316, 319, 346, 350, 350, 351]}, "dispersion_cm-1": {"(ζ, 0, 0)": {"ζ = 0": [0, 0, 0, 71, 71, 71, 83, 83, 83, 197, 197, 197, 308, 308, 319, 322, 322, 325, 325, 325, 329, 335, 335, 352], "ζ = 1/8*": [23, 23, 34, 72, 72, 74, 86, 86, 86, 192, 194, 194, 309, 309, 315, 319, 322, 322, 325, 325, 332, 336, 340, 351], "ζ = 1/4*": [42, 42, 67, 73, 73, 79, 92, 94, 94, 179, 187, 187, 310, 310, 310, 311, 322, 322, 326, 326, 337, 340, 347, 350], "ζ = 3/8*": [57, 57, 72, 72, 84, 90, 104, 104, 104, 159, 178, 178, 306, 306, 310, 310, 320, 320, 327, 327, 341, 343, 350, 352], "ζ = 1/2": [64, 64, 70, 70, 85, 93, 109, 109, 124, 142, 173, 173, 305, 305, 311, 311, 319, 319, 327, 327, 344, 344, 351, 354]}, "(ζ, ζ, 0)": {"ζ = 0": [0, 0, 0, 71, 71, 71, 83, 83, 83, 197, 197, 197, 308, 308, 319, 322, 322, 325, 325, 325, 329, 335, 335, 352], "ζ = 1/8*": [24, 34, 51, 72, 74, 76, 84, 87, 92, 189, 190, 192, 308, 309, 315, 318, 319, 322, 323, 325, 335, 339, 342, 351], "ζ = 1/4": [44, 60, 74, 81, 81, 87, 93, 95, 108, 169, 175, 180, 308, 309, 312, 313, 315, 319, 323, 324, 343, 346, 349, 351], "ζ = 3/8*": [58, 73, 76, 76, 83, 94, 99, 105, 131, 156, 163, 169, 307, 310, 311, 311, 316, 317, 319, 321, 345, 350, 351, 352], "ζ = 1/2": [66, 67, 73, 73, 92, 97, 97, 105, 140, 160, 160, 160, 305, 313, 313, 313, 316, 316, 316, 319, 346, 350, 350, 351]}, "(ζ, ζ, ζ)": {"ζ = 0": [0, 0, 0, 71, 71, 71, 83, 83, 83, 197, 197, 197, 308, 308, 319, 322, 322, 325, 325, 325, 329, 335, 335, 352], "ζ = 1/8*": [31, 31, 65, 71, 77, 77, 88, 88, 96, 185, 188, 188, 308, 308, 315, 318, 318, 322, 322, 323, 337, 343, 343, 351], "ζ = 1/4*": [50, 50, 69, 77, 77, 94, 94, 103, 127, 163, 174, 174, 309, 309, 314, 315, 315, 319, 320, 320, 343, 348, 348, 349], "ζ = 3/8*": [57, 57, 63, 70, 70, 78, 78, 88, 156, 173, 179, 179, 309, 309, 314, 314, 315, 318, 319, 319, 340, 343, 344, 344], "ζ = 1/2": [57, 57, 57, 58, 58, 68, 68, 68, 166, 188, 188, 188, 310, 310, 313, 313, 313, 318, 318, 318, 338, 339, 339, 339]}}, "density_of_states": {"bin_width_cm-1": 20, "percent_of_modes": [0, 1, 4, 15, 11, 5, 2, 3, 9, 2, 0, 0, 0, 0, 0, 26, 8, 16]}, "mean_frequency_cm-1": 215, "mean_frequency_by_element_cm-1": {"In": 124, "Ga": 166, "P": 296}, "debye_temperature_of_the_mean_frequency_K": 413, "widest_gap_cm-1": 108, "branch_groups": [{"branches": 12, "range_cm-1": [0, 197], "kinetic_energy_percent": {"In": 67, "Ga": 21, "P": 13}}, {"branches": 12, "range_cm-1": [305, 354], "kinetic_energy_percent": {"P": 87}}], "zero_point_energy_meV_per_atom": 40.0, "vibrational_free_energy_meV_per_atom": {"50 K": 39, "100 K": 36, "200 K": 19, "298 K": -8, "600 K": -131, "1000 K": -352}, "vibrational_entropy_J_per_K_mol_atoms": {"50 K": 3.7, "100 K": 10.3, "200 K": 21.8, "298 K": 30.2, "600 K": 46.7, "1000 K": 59.2}, "isochoric_heat_capacity_J_per_K_mol_atoms": {"50 K": 6.6, "100 K": 12.8, "200 K": 19.9, "298 K": 22.4, "600 K": 24.3, "1000 K": 24.7}, "isochoric_specific_heat_at_298_K_J_per_g_K": 0.332, "mean_on_site_force_constant_N_per_m": {"In": 147, "Ga": 143, "P": 172}, "rms_displacement_along_one_axis_at_298_K_Å": {"In": 0.096, "Ga": 0.092, "P": 0.089}, "rms_displacement_along_one_axis_at_0_K_Å": {"In": 0.04, "Ga": 0.044, "P": 0.048}}, "structure": {"cell": {"a": 5.792}, "sites": [["In", "3c", 0, 0.5, 0.5], ["Ga", "1a", 0, 0, 0], ["P", "4e", 0.2388, 0.2388, 0.2388]], "relaxed_in": "r²SCAN", "starting_structure": "a calculated one from the Alexandria database"}, "ground_state": {"method": "r²SCAN", "program": "dft", "energy_above_hull_meV_per_atom": 19, "magnetic_order": "none"}, "notes_on_the_results": {"notes": ["The zone's boundary is listed only where a wave doubles the cell. The softest mode there has 83% of its kinetic energy on In and 17% on P. In moves furthest."]}, "run_times": {"this_property": ["r²SCAN single point, 5 runs (8 atoms, 128 k-points): 8 to 18 s each on 4 vCPUs (AMD EPYC), summing to 74 s.", "r²SCAN single point, 24 runs: from 10 s (16 atoms, 4×4×4 k-mesh) to 27 s (32 atoms, 32 k-points) on 16 vCPUs (AMD EPYC), summing to 7.4 min.", "r²SCAN DFPT permittivity and Born charges with their ground state (8 atoms, 108 k-points, 500-point k-mesh for the density and further k-points of its own for the field's response): 40 s on 4 vCPUs (AMD EPYC).", "phonopy, phonon spectrum and thermal properties from given force constants (8 atoms): 3 s on 4 vCPUs (Intel Xeon).", "phonopy, phonon density of states from given force constants (8 atoms): 2 s on 4 vCPUs (AMD EPYC).", "phonopy, phonon dispersion from given force constants (8 atoms): 2 s on 4 vCPUs (AMD EPYC).", "Together these used 2.1 vCPU-hours."]}}